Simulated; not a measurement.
{"formula": "Ca2Pt3ZnGe4", "space_group": "P-4m2", "property": "plasma frequency and Fermi velocity", "method": {"name": "r²SCAN", "program": "The DFT code and BoltzTraP2 26.3.1", "known_error": "In our tests on 28 metals, its plasma frequencies missed the measured ones by 13% in the median and were mostly too high, most of all in the magnets Fe and FeSn, at 1.7 and 2.6 times the measured."}, "notes": ["BoltzTraP2 interpolated the bands from 680 irreducible k-points. The sums over the Fermi surface are at 300 K, without spin–orbit coupling. The plasma frequency is Drude's, unscreened. All electrons are taken to have one mean free path λ, which isn't calculated. Correlations that make electrons heavier are left out."], "structure": {"cell": {"a": 4.27, "c": 10.312}, "sites": [["Ca", "2g", 0, 0.5, 0.2485], ["Pt", "1a", 0, 0, 0], ["Pt", "2g", 0, 0.5, 0.6252], ["Zn", "1b", 0.5, 0.5, 0], ["Ge", "1c", 0.5, 0.5, 0.5], ["Ge", "1d", 0, 0, 0.5], ["Ge", "2g", 0, 0.5, 0.8637]], "relaxed_in": "r²SCAN", "starting_structure": "a calculated one from the Alexandria database"}, "values": {"plasma_frequency_eV": 5.12, "rms_fermi_velocity_1e5_m_per_s": 6.8, "resistivity_times_mean_free_path_1e-16_ohm_m2": 13.5, "lowest_plasma_frequency_eV": 3.95, "highest_plasma_frequency_eV": 5.61, "resistivity_times_mean_free_path_along_best_axis_1e-16_ohm_m2": 11.4, "resistivity_times_mean_free_path_along_worst_axis_1e-16_ohm_m2": 21.7}, "ground_state": {"method": "r²SCAN", "program": "dft", "energy_above_hull_meV_per_atom": 26, "magnetic_order": "none"}, "notes_on_the_results": {"notes": ["The plasma frequency is 5.61 eV in the ab plane and 3.95 along c, with a root mean square of 5.12. On their own k-mesh, these sums have 0.41 states per eV and atom at the Fermi level.", "The resistivity times λ is 11.4 × 10⁻¹⁶ Ω m² in the ab plane and 21.7 along c, with a harmonic mean of 13.5."]}, "run_times": {"this_property": ["r²SCAN single point with band energies (10 atoms, 256 k-points, bands at 50 k-points): 26 s on 4 vCPUs (AMD EPYC).", "r²SCAN single point with band energies, 6 runs (10 atoms, 256 k-points): from 15 s (bands at 276 k-points) to 34 s (bands at 320 k-points) on 16 vCPUs (AMD EPYC), summing to 2.6 min.", "BoltzTraP2, band interpolation and Boltzmann transport, 4 runs (10 atoms, 7 bands): from 7 s (50 irreducible k-points) to 8 s (680 irreducible k-points) on 4 vCPUs (Intel Xeon), summing to 29 s.", "Together these used 45 vCPU-minutes."]}}